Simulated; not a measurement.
{"formula": "BeGeN2", "space_group": "Pna2_1", "property": "point defect", "of": {"defect": "interstitial N"}, "method": {"name": "HSE06 supercell at one k-point, with the atoms held where r²SCAN left them after a search in PBEsol, and corrected for its size", "program": "VASP 6.6.1, with our DFT code for the band gap and the permittivities, and pydefect 0.10.1 for the correction", "known_error": "This sort of defect wasn't checked systematically, but donors' levels deeper than 0.1 eV were 0.3 eV from measured ones on average, and anion vacancies' 0.5 eV."}, "notes": ["Charges from +3 to −3 were calculated, in a supercell of 128 atoms whose images lie 11.3 Å apart. There, at one mean-value k-point, away from Γ, VASP relaxed 24 defect structures with PBEsol, and then, with r²SCAN, the best at each charge that the defect held. A relaxation stops, often at its first step in the second functional, once it is predicted to gain under 4 meV more in the first or 8 meV in the second, and that gain is counted. One that runs out of steps may have up to 50 meV left. The size correction (after Kumagai and Oba) uses a static permittivity of 8.6 to 9.8 by axis.", "Each charge's spin was chosen in PBEsol, at a k-point that splits degenerate levels, so a higher one may be the true one. Only its likeliest places were calculated, so a lower one may have been missed. Only the nearest neighbours are listed, so longer bonds may be left out.", "The remaining notes are on the crystal's structure and ground state.", "The gap in r²SCAN is typically 20 to 30% too narrow, by our tests."], "caution": "Some of these results are doubtful; see the notes after them.", "values": {"host_band_gap_eV": 5.03, "stable_charges": [2, 1, 0, -1, -3], "transition_levels": [{"charges": "+2/+1", "above_valence_band_eV": 0.35, "below_conduction_band_eV": 4.68}, {"charges": "+1/0", "above_valence_band_eV": 1.81, "below_conduction_band_eV": 3.22}, {"charges": "0/-1", "above_valence_band_eV": 2.63, "below_conduction_band_eV": 2.39}, {"charges": "-1/-3", "above_valence_band_eV": 4.85, "below_conduction_band_eV": 0.17}]}, "structure": {"cell": {"a": 5.144, "b": 5.906, "c": 4.838}, "sites": [["Be", "4a", 0.0803, 0.1251, 0], ["Ge", "4a", 0.09, 0.6246, -0.0002], ["N", "4a", 0.0739, 0.1171, 0.366], ["N", "4a", 0.0892, 0.6326, 0.3856]], "relaxed_in": "r²SCAN", "starting_structure": "a calculated one from the Materials Project"}, "ground_state": {"method": "r²SCAN", "program": "our DFT code", "energy_above_hull_meV_per_atom": 0, "magnetic_order": "none"}, "notes_on_the_results": {"notes": ["VASP then ran HSE06 on eight of the defect's structures and on the perfect cell, with the atoms held. Those are the states that were stable in r²SCAN or might become so, and the hybrid hasn't tested any other charge. The valence-band top is the perfect cell's highest level, moved by r²SCAN's step from its k-point to the true top, and the gap of 5.0 eV is HSE06's by our DFT code.", "As the Fermi level rises through the gap, the defect's charge goes from +2 to +1, then 0, then −1, then −3. (+2/+1) lies 0.35 eV above the valence-band top and 4.68 eV below the conduction-band bottom. (+1/0) lies 1.81 eV above the valence-band top and 3.22 eV below the conduction-band bottom. (0/−1) lies 2.63 eV above the valence-band top and 2.39 eV below the conduction-band bottom. (−1/−3) lies 4.85 eV above the valence-band top and 0.17 eV below the conduction-band bottom. It takes more than one electron at once (negative U), and there the charge −2 lies 0.88 eV higher.", "Counting from the valence-band top, the study from r²SCAN's energies, in the same gap, has (+2/+1) at 0.51 eV; (+1/0) at 1.90 eV; (0/−1) at 2.71 eV; (−1/−3) at 4.79 eV.", "At a charge of −3, it has 1 Be at 1.57 Å and 3 Ge at 1.80 to 2.01 Å, and one N atom has moved 1.1 Å away from it. At a charge of −1, it has 1 N at 1.44 Å and 2 Be at 1.56 to 1.75 Å. At a charge of 0, with one unpaired electron and 73% of the atoms' spin on two N, it has 1 N at 1.33 Å. At a charge of +1, with two unpaired electrons and 72% of the atoms' spin on two N, it has 1 N at 1.26 Å. At a charge of +2, with one unpaired electron and 57% of the atoms' spin on one N, it has 1 N at 1.20 Å.", "At a charge of +3, HSE06 leaves a force of 1.8 eV/Å, net of any in the perfect cell, on an atom of a localised state that misses being stable by 0.15 eV, so that state might gain up to some tenths of an eV by relaxing.", "That near the conduction-band bottom, and at so high a charge, (−1/−3) may not lie in the gap at all, given the error of the correction for the cell's size.", "HSE06 often makes so wide a gap too narrow, by a few tenths of an eV or, in the widest, by over 2 eV, so levels may lie further from one edge or both than is given, and one just inside the true gap may be missed."]}, "run_times": {"this_property": ["Our DFT code, r²SCAN single point (16 atoms, 72 k-points): 6 s on 4 vCPUs (AMD EPYC).", "Our DFT code, HSE06 single point (16 atoms, 36 k-points): 20 s on 16 vCPUs (AMD EPYC).", "Our DFT code, r²SCAN single point with band energies (16 atoms, 128 k-points, bands at 4 k-points): 9 s on 4 vCPUs (AMD EPYC).", "Our DFT code, r²SCAN DFPT Γ-point phonons, permittivity and Born charges with their ground state (16 atoms, 72 k-points, further k-points of its own for the field's response): 29 s on 16 vCPUs (AMD EPYC).", "pydefect, finite-size charge corrections, 41 runs: 2 to 7 s each on 4 vCPUs (AMD EPYC), summing to 2.1 min.", "Its runs, timed or not, include those on the perfect crystal, and the semilocal search for the defect's structures."]}}